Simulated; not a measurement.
{"formula": "Ba2MgBiAs", "space_group": "Cmc2_1", "property": "relaxed structure and formation energy", "method": {"name": "r²SCAN+rVV10", "program": "dft", "known_error": "On compounds with a large volume per atom in our tests, it missed measured formation enthalpies by 0.06 eV per atom and volumes by 1.7% on average. Its competing phases and elements may have used any of our builds. Put on one zero, their energies agreed within 0.13 meV per atom in nine of ten, but about one magnetic run in fifty ended in another state."}, "notes": ["A learned potential took the relaxation's first steps, and DFT finished it. No distortion of lower symmetry was looked for, except any that an order of spins or orbitals brings, so the crystal may be unstable against one.", "The values with spin–orbit coupling rest on a further run, with no atom moved. All the others leave it out.", "The hull is built from a list of measured and predicted phases of these elements, in the same method. Most of those were relaxed by a learned potential and then loosely by DFT, which in a few left the potential's cell as it was.", "Without spin–orbit coupling, which lowers free atoms of Tl, Pb, Bi and Po, the cohesive energy is too high.", "A label such as Ba1 counts that element's sites, in the structure's order.", "The formation energy is relative to bcc Ba, hcp Mg, rhombohedral Bi and grey As.", "Our list of phases has no other structure of this formula, so none was compared.", "Its two gaps alone don't show whether spin–orbit coupling has inverted the bands.", "Without spin–orbit coupling, the gap in r²SCAN+rVV10 of a compound of Pb, Bi or Po can be far wider than the real one, as it is in PbTe and Bi₂Te₃.", "With spin–orbit coupling a gap in r²SCAN+rVV10 is usually too narrow, unless the bands are inverted, so it needn't be nearer the real one than the gap without."], "caution": "Some of these results are doubtful; see the notes after them.", "structure": {"cell": {"a": 4.736, "b": 17.723, "c": 8.577}, "sites": [["Ba", "4a", 0, 0.041, 0], ["Ba", "4a", 0, 0.2171, 0.3622], ["Mg", "4a", 0, 0.404, 0.153], ["Bi", "4a", 0, 0.4322, 0.7996], ["As", "4a", 0, 0.1644, 0.726]], "relaxed_in": "r²SCAN+rVV10", "before_relaxation": {"source": "a calculated one from the Open Quantum Materials Database", "space_group": "Cmc2_1", "cell": {"a": 4.784, "b": 17.88, "c": 8.649}, "sites": [["Ba", "4a", 0, 0.0395, 0], ["Ba", "4a", 0, 0.2183, 0.3668], ["Mg", "4a", 0, 0.4042, 0.1547], ["Bi", "4a", 0, 0.4305, 0.7989], ["As", "4a", 0, 0.1643, 0.7291]]}}, "values": {"formation_energy_eV_per_atom": -1.143, "energy_above_hull_meV_per_atom": 23, "cohesive_energy_eV_per_atom": 3.52, "band_gap_eV": 0.62, "gap_is_direct": true, "least_direct_gap_eV": 0.62, "density_g_per_cm3": 5.38, "volume_Å3_per_atom": 35.99, "magnetic_order": "none", "formation_energy_with_spin_orbit_eV_per_atom": -1.136, "band_gap_with_spin_orbit_eV": 0.42, "least_direct_gap_with_spin_orbit_eV": 0.44, "dimensions_of_bonding": 3, "is_polar": true, "nearest_neighbours_Å": {"Mg–As": 2.73, "Mg–Bi": 3.07, "Ba–As": 3.21}, "neighbours": {"Ba1": "1 As at 3.21 Å and 4 Bi (2 at 3.50 and 2 at 3.53 Å) [1 more As at 4.12 Å]", "Ba2": "3 As (1 at 3.26 and 2 at 3.37 Å) and 2 Bi at 3.59 Å [BaAs₃, with angles of 89 and 121°]", "Mg": "2 As at 2.73 Å (120° apart) and 2 Bi at 3.07 and 3.16 Å [MgAs₂Bi₂ tetrahedron, angles 104 to 120°]", "Bi": "2 Mg at 3.07 and 3.16 Å (123° apart) and 6 Ba (2 at 3.50, 2 at 3.53 and 2 at 3.59 Å)", "As": "2 Mg at 2.73 Å (120° apart) and 4 Ba (1 at 3.21, 1 at 3.26 and 2 at 3.37 Å)"}, "shortest_distances_of_other_pairs_Å": {"Ba–Mg": 3.64}, "lowest_mixture_of_other_formulas": [{"formula": "Ba3Bi2", "space_group": "I-42d", "share_of_atoms": 0.5, "formation_energy_eV_per_atom": -1.177, "structure_is_by_analogy": true}, {"formula": "BaMg2As2", "space_group": "P-3m1", "share_of_atoms": 0.5, "formation_energy_eV_per_atom": -1.154, "structure_is_from": "the Materials Project"}], "energy_above_that_mixture_meV_per_atom": 23}, "notes_on_the_results": {"notes": ["With a gap as narrow as this crystal's, r²SCAN+rVV10 can put the wrong valley lowest, as it does in Ge.", "Through its 1 As, Ba1 shares corners with 3 Ba (Ba–As–Ba 100 to 154°). Through its 3 As, Ba2 shares corners with 9 Ba (Ba–As–Ba 89 to 154°). That count leaves out Mg and Bi.", "No moments survive from a start with parallel spins.", "The band gap is direct, at Γ."]}, "run_times": {"relaxation_and_ground_state": ["The learned potential PET-MAD, first guess at the structure, which DFT may not use (10 atoms): 12 s on 4 vCPUs (Intel Xeon).", "r²SCAN+rVV10 single point, 2 runs (10 atoms): 14 s (24 k-points, spin-polarised) and 16 s (40 k-points) on 4 vCPUs (AMD EPYC).", "r²SCAN+rVV10 relaxation, 2 runs (10 atoms): 12 s (144 k-points, 2 steps) and 14 s (48 k-points, 6 steps) on 16 vCPUs (AMD EPYC).", "r²SCAN+rVV10 single point with band energies (10 atoms, 80 k-points, bands at 102 k-points): 20 s on 16 vCPUs (AMD EPYC).", "r²SCAN+rVV10 single point with band energies (10 atoms, 80 k-points, bands at 11 k-points): 18 s on 4 vCPUs (AMD EPYC).", "r²SCAN+rVV10+SOC single point with band energies, 2 runs (10 atoms, 40 k-points): 29 s (with a search for the band edges over many further k-points) and 31 s (bands at 10 k-points) on 16 vCPUs (AMD EPYC).", "Together these used 32 vCPU-minutes."]}}